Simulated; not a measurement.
{"step": "Rh(acac)(CO)2* → Rh(acac)(CO)* + CO*", "covered_by": "Si*, 16 in the cell, or 10.2 a nm²", "abbreviations": {"acac": "acetylacetonate, C5H7O2"}, "face": "Rh(111)", "about": "Part of a network of reactions for the thermal atomic layer deposition of Rh on itself. The slab was cut from the crystal at rev-vdW-DF2's lattice (a = 3.811 Å), and is 6.6 Å thick, with its lowest 50% of atoms held. In rev-vdW-DF2's tests of this slab with Cl, CO and an adatom, a finer k-mesh than the energies' moved an energy of adsorption by up to 0.01 eV (0.6%), a wider cell (where the site was the same) by 0.04 eV (2.1%), and more held layers by 0.06 eV (3.0%), where the percentages are of those energies' mean size. The clean slab has no moment in rev-vdW-DF2, but r²SCAN+rVV10 has a magnetic state that is 3 meV an atom lower, which isn't used.", "method": "Plane-wave PAW DFT in our DFT code. rev-vdW-DF2 made the structures and vibrations, from starts that learned potentials proposed, and r²SCAN+rVV10, optB88-vdW and RPBE are single points on those structures. optB88-vdW is close kin to rev-vdW-DF2, so their agreement shows little. RPBE has no dispersion, so it binds large fragments too weakly, to the slab and to each other. A star marks what is adsorbed. Energies are electronic, with no zero-point energy unless they say so. PET-MAD ran with D3 dispersion. The slab is Rh100, with its lowest 50 atoms held, in a cell of 1.57 nm² by 27.5 Å, with a dipole correction. Its k-mesh is 2×2 shifted for structures and 3×3 for energies, which are extrapolated from a Gaussian smearing of 0.2 eV. Each energy had a search for lower electronic states. rev-vdW-DF2's also tested for a magnet, and the other methods have spin only where it found one. In a bond or a structure the slab's atoms are marked (s) and the layer's (l), and z is from the slab's highest atom under the layer alone. Atoms count as bonded within 1.22 times the sum of their covalent radii plus 0.1 Å, and hollows of different stacking aren't told apart. Wavenumbers are with the slab held still, so by the reduced mass the stretch of a bond to one of its atoms is too low, by up to about half where that atom is much the lighter. The layer is held still too, so the stretch of a heavy atom's bond to one of its light atoms can be several times too low. The layer serves as the surface. Its atoms stay near their places in the lowest arrangement found in which all touch the slab, and none of the slab's moves by over about 1.8 Å. Each energy is taken against that layer alone. Whatever the equation names is added to the whole layer. Whether such a layer would form, or last at a process's temperature, isn't tested here. Each reactant and product is at its lowest found, in a cell of its own with the whole layer.", "the_layer_alone_in_rev-vdW-DF2": {"copies_by_their_bonds": {"Si to 3 Rh": 16}, "contacts_of_bonding_length_between_copies": {"Si–Si": 19}}, "search": "The learned potential PET-MAD began 18 scans and 40 guesses with the bonds half made, and refined the lowest. DFT tried 4 of its lowest paths, and a lower one may exist. Moves between sites are taken to be faster than the step.", "known_errors": ["Against 15 barriers of small molecules on Ru, Rh, Ir and NiAl, derived from measurements (three are those of functionals that match molecular beams, one of them RPBE), the mean absolute error was 0.41 eV (46% of the mean size) in rev-vdW-DF2, 0.50 (55%) in r²SCAN+rVV10, 0.35 (39%) in optB88-vdW and 0.16 (18%) in RPBE. On average rev-vdW-DF2 put the 7 from the gas 0.56 eV (77%) too low, the 5 splittings on the surface 0.29 eV (31%) too low and the 3 recombinations 0.28 eV (22%) too high. In rev-vdW-DF2, 29 differences between them of over 0.2 eV (0.87 on average) were 58% off, and 86% had the right sign. So rev-vdW-DF2 missed our pass mark (0.2 eV and 25%, with differences under 50% off and 85% right in sign). RPBE met it. Trends between faces are barely tested. No measured case had a halogen, a precursor or a large ligand, or was on Mo or a silicide.", "In all 26 whole reactions that were checked against tabulated enthalpies (of metal halides, carbonyls and RuO₄), all four methods put the way from the gaseous precursor to the film too far uphill, by a mean 1.6 to 1.9 eV a molecule (47% to 57% of the mean size). Their spread doesn't show this error, and how it's shared among the steps is unknown.", "That check is of clean faces. Among spectators only two values were checked, water's binding among O on Ru and CO's barrier to burning among O on Rh (with 0.44 of a layer, against the measured 0.5), and the mean absolute error was 0.18 eV (20% of the mean size) in rev-vdW-DF2, 0.33 (37%) in r²SCAN+rVV10, 0.18 (21%) in optB88-vdW and 0.27 (30%) in RPBE. These are too few for a pass.", "A lower arrangement may exist. A fragment that is no step's reactant has seldom had such a start.", "Of 161 random states and tops on covered faces, a search twice as long from another seed found one lower by over 0.1 eV for 29 (18%), by 1.12 eV at most, and only a higher one for 25. It found one for 1 of the 2 that had none.", "In 14 random cases with no spin in the narrower cells, VASP's r²SCAN+rVV10 gave the saddles' heights over their two ends within 0.008 eV of this program's on average (1.0% of their mean size), and 0.04 eV at worst."], "outcome": "The top is a saddle that was converged on DFT's forces, with a negative curvature along its mode. DFT relaxations from its two sides gave the structures before and after it. Those could stop at 0.05 eV/Å, so either may be a shelf and no true minimum.", "top_above_the_reactants_eV": {"covered": {"rev-vdW-DF2": 0.82, "r²SCAN+rVV10": 0.88, "optB88-vdW": 0.8, "RPBE": 0.83, "range": "0.08 eV, 10% of their mean size (0.08 eV without RPBE)"}, "clean": {"rev-vdW-DF2": 0.24, "r²SCAN+rVV10": 0.23, "optB88-vdW": 0.25, "RPBE": 0.24}}, "top_above_the_free_molecule_eV": {"covered": {"rev-vdW-DF2": -2.16, "r²SCAN+rVV10": -2.81, "optB88-vdW": -2.23, "RPBE": -0.76, "range": "2.05 eV, 103% of their mean size (0.65 eV without RPBE)", "signs": "agree"}, "clean": {"rev-vdW-DF2": -3.03, "r²SCAN+rVV10": -3.71, "optB88-vdW": -3.02, "RPBE": -0.44}}, "rise_of_the_top_from_the_clean_face_eV": {"rev-vdW-DF2": 0.87, "r²SCAN+rVV10": 0.9, "optB88-vdW": 0.79, "RPBE": -0.32, "range": "1.22 eV, 169% of their mean size (0.11 eV without RPBE)", "signs": "differ, but only by RPBE's"}, "rates": {"about": "By transition-state theory, at kT/h over the highest in free energy of the top and the two sides, with no tunnelling, diffusion or count of equivalent paths. Where two fragments meet, a constant is per site, and is to be multiplied by both coverages. The adsorbate's atoms vibrate harmonically on a rigid slab, with imaginary modes and those under 50 cm⁻¹ raised to that, which understates the entropy of what is loosely bound. They leave out the layer's own vibrations and the entropy of its arrangements. The products apart have no energy here, so no rise to them is counted.", "°C": [200, 300, 400], "forward": {"rev-vdW-DF2_zero_point_change_to_the_top_eV": -0.05, "rev-vdW-DF2_prefactor_over_the_top_at_300_°C_per_s": "8.9e+12", "log10_rate_constant_per_s": {"rev-vdW-DF2": [4.7, 6.2, 7.2], "r²SCAN+rVV10": [4.1, 5.7, 6.8], "optB88-vdW": [4.9, 6.3, 7.4], "RPBE": [4.6, 6.1, 7.2], "range": [0.8, 0.6, 0.6], "range_without_RPBE": [0.8, 0.6, 0.6]}}, "from_the_gas": {"about": "Of an ideal gas that is trapped at every collision, and then either leaves or takes this step, on 15 sites a nm².", "collisions_per_site_and_s_at_10_Pa": [5000.0, 4600.0, 4200.0], "log10_chance_per_collision": {"rev-vdW-DF2": [0.0, 0.0, 0.0], "r²SCAN+rVV10": [0.0, 0.0, 0.0], "optB88-vdW": [0.0, 0.0, 0.0], "RPBE": [0.0, 0.0, 0.0], "range": [0.0, 0.0, 0.0], "range_without_RPBE": [0.0, 0.0, 0.0]}}}, "in_rev-vdW-DF2": {"apart": {"Rh(acac)(CO)2*": "Rh to 3 Si; O to 1 Si"}, "along_the_path": {"before": {"eV_against_the_top_on_the_structures_mesh": -0.81, "parting_Rh1–C16_Å": 1.94, "bonded": "Rh to 3 Si; O to 1 Si"}, "top": {"eV_against_the_top_on_the_structures_mesh": 0.0, "parting_Rh1–C16_Å": 3.89, "bonded": "Rh to 3 Si; O to 1 Si; C to 1 Si"}, "after": {"eV_against_the_top_on_the_structures_mesh": -0.56, "parting_Rh1–C16_Å": 4.9, "bonded": "Rh to 3 Si; O to 1 Si; C to 2 Si"}}, "at_the_top": {"bonds_to_the_slab_Å": {"Rh1–Si(l)": [2.32, 2.36, 2.41], "O7–Si(l)": [1.67], "C16–Si(l)": [1.9]}, "own_bonds_Å": {"C2–C6": 1.49, "C6–O7": 1.35, "C6–C8": 1.37, "C8–C10": 1.44, "C10–C11": 1.5, "Rh1–O15": 2.17, "C10–O15": 1.25, "C16–O17": 1.16, "Rh1–C18": 1.93, "C18–O19": 1.15}, "bader_charge_e": -1.82, "bader_charges_e": {"Rh1": -0.28, "C2": 0.02, "C6": 0.57, "O7": -1.38, "C8": -0.02, "C10": 0.86, "C11": -0.01, "O15": -1.1, "C16": 0.48, "O17": -1.06, "C18": 0.96, "O19": -1.11}, "work_function_eV": {"the_layer_alone": 5.13, "with_it": 4.36}, "wavenumbers_cm-1": "135i 43 50 56 60 68 76 81 85 117 125 129 134 153 171 196 206 231 234 303 338 377 382 401 419 480 501 527 606 634 784 917 923 988 997 1005 1012 1160 1223 1328 1338 1353 1399 1402 1414 1421 1517 1604 1862 1993 2890 2913 2960 2994 3042 3047 3105", "structure_Å": "Rh1 0.00 0.00 3.46; C2 5.09 3.67 4.64; H3 5.24 4.35 3.78; H4 5.03 4.27 5.56; H5 5.97 3.01 4.68; C6 3.86 2.85 4.44; O7 3.87 2.01 3.38; C8 2.77 2.93 5.27; H9 2.81 3.69 6.05; C10 1.55 2.18 5.13; C11 0.28 2.75 5.69; H12 -0.16 3.41 4.92; H13 0.46 3.37 6.58; H14 -0.44 1.95 5.91; O15 1.55 1.08 4.52; C16 -3.16 2.27 3.45; O17 -3.16 2.23 4.61; C18 -0.22 -1.61 4.50; O19 -0.38 -2.63 5.00; Si(l) -0.06 1.66 1.72; Si(l) 1.38 -0.79 1.72; Si(l) -1.36 -0.71 1.72; Si(l) 3.96 2.19 1.72; Si(l) -3.92 2.25 1.71"}}, "notes": ["Rh(acac)(CO)2* is bound differently on the clean face (Rh to 3 Rh; C to 1 Rh (×4); O to 1 Rh), so the two faces' values are of unlike states.", "The two faces' tops are bound in unlike ways, so their difference includes a change of path."], "run_times": ["a search for a fragment's layers with the learned potential PET-MAD (133 atoms): 6,800 s on 16 vCPUs (Intel Xeon).", "anneals by molecular dynamics, and relaxations with a learned potential, and not DFT (116 atoms): 136 s on one shared H100.", "relaxations with a learned potential, and not DFT (116 atoms): 2 s on one shared H100.", "rev-vdW-DF2 relaxation of a slab in our DFT code, 4 runs (116 atoms): 105 to 143 s each on 16 vCPUs (AMD EPYC, Intel Xeon).", "rev-vdW-DF2 single point on a slab in our DFT code, with a search for lower electronic states, 4 runs (116 to 135 atoms): 72 to 1,750 s each on 16 vCPUs (AMD EPYC, Intel Xeon).", "a search for a fragment's poses with the learned potential PET-MAD (135 atoms): 3,171 s on 16 vCPUs (AMD EPYC).", "a search for a step's saddles with the learned potential PET-MAD (135 atoms): 6,040 s on 16 vCPUs (Intel Xeon).", "rev-vdW-DF2 search for a saddle and its ends in our DFT code, with the learned potential PET-MAD choosing the steps (135 atoms): 6,618 s on 16 vCPUs (AMD EPYC).", "r²SCAN+rVV10 single point on a slab in our DFT code, with a search for lower electronic states, 2 runs (116 to 135 atoms): 1,051 to 1,183 s each on 16 vCPUs (Intel Xeon).", "optB88-vdW single point on a slab in our DFT code, with a search for lower electronic states, 2 runs (116 to 135 atoms): 141 to 144 s each on 16 vCPUs (AMD EPYC, Intel Xeon).", "RPBE single point on a slab in our DFT code, with a search for lower electronic states, 2 runs (116 to 135 atoms): 140 to 378 s each on 16 vCPUs (AMD EPYC, Intel Xeon).", "rev-vdW-DF2 force constants of an adsorbate by finite differences in our DFT code, 4 runs (135 atoms): 1,159 to 4,271 s each on 16 vCPUs (AMD EPYC, Intel Xeon)."]}